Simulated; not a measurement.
{"title": "SiH₃Cl(g) → SiH₂Cl* + H*, at an adatom and the nearest rest atom (bare Si and bare Si) on Si(111)-2×2 with adatoms", "sort": "dissociative adsorption", "process": "epitaxy on Si from the vapour, or its doping, pretreatment or contamination", "equation": "SiH₃Cl(g) → SiH₂Cl* + H*", "surface": "Si(111)-2×2 with adatoms: one adatom over a second-layer atom (the T4 site) and one rest atom in each 2×2 unit, as a model of the clean face's larger reconstruction. It is clean. The site is an adatom and the nearest rest atom (Si and Si), which are bare. In the equation, * marks a group on the surface.", "molecules": ["chlorosilane"], "series": [{"series": "dissociative adsorption, as the reaction changes (crystal: Si; face: (111)-2×2 with adatoms; cover of the other sites: none; at an adatom and the nearest rest atom (bare Si and bare Si))", "what_changes": "the reaction", "here": "SiH₃Cl(g) → SiH₂Cl* + H*"}, {"series": "dissociative adsorption, as the face changes (reaction: SiH₃Cl(g) → SiH₂Cl* + H*; crystal: Si; cover of the other sites: none)", "what_changes": "the face", "here": "(111)-2×2 with adatoms, at an adatom and the nearest rest atom (bare Si and bare Si)"}, {"series": "dissociative adsorption, as the crystal changes (reaction: SiH₃Cl(g) → SiH₂Cl* + H*; face: (111)-2×2 with adatoms; cover of the other sites: none; site: an adatom and the nearest rest atom)", "what_changes": "the crystal", "here": "Si, at an adatom and the nearest rest atom (bare Si and bare Si)"}], "method": {"slab": "The slab has 8 atomic layers, and was built at the bulk's r²SCAN+rVV10 lattice constants. Its lowest two layers are held, as is the underside's ending of H. The top's reconstruction and cover were chosen, and weren't tested against others. For this record DFT relaxed all but the 36 held atoms of the slab's 111 (Si₉₉H₁₂), in a periodic cell of 13.31 by 13.31 Å at 60° (1.54 nm²) that is 30 Å high. Any DFT that went into making the slab beforehand, as for its lattice constants, was done in our DFT code, another plane-wave PAW code.", "dft": "Plane-wave PAW DFT in VASP 6.6.1, with a cutoff of 500 eV, a 2×2 mesh of k-points shifted from Γ by 0.5 and 0.5 of a step, Gaussian smearing of 0.02 eV and a dipole correction. Each gas is one molecule in a box, at the same cutoff. The PAW datasets are VASP's Cl_h, H_GW and Si, whose projectors are applied in real space on slabs. Structures were converged on r²SCAN+rVV10's own forces, to 0.03 eV/Å unless a doubt says otherwise, by our optimiser, in which a learned potential only chooses the next point. Each energy is then a single point from a fresh start, with its total moment held at a whole number. Where a closed shell on a slab had orbitals that polarise easily, or a narrow gap, a start with opposed moments was tried too, and a triplet if that won, if the gap was narrow or, in r²SCAN+rVV10, if one atom had filled and empty levels close together. A molecule with a small gap was tried at other total moments. Other methods began from r²SCAN+rVV10's moments, and on a slab kept an open shell's total. The lowest state is given, and that search can miss a lower one. The values in HSE06-D3(BJ), rev-vdW-DF2 and RPBE are such single points on r²SCAN+rVV10's structures, and not those methods' own minima or saddles. RPBE has no dispersion term, so can put a state that dispersion binds, as it does a large adsorbed molecule, far too high. Short launches in RPBE start each run, seed its spins, and print the charges of r²SCAN+rVV10's orbitals, which they then hold still. Their energies and forces, of which VASP can warn, aren't used.", "search": "Paths were searched with the potential PET-MAD (PET-MAD-S 1.6, learned from r²SCAN without spin), with D3(BJ) added. From 4 choices of reacting atoms it relaxed 104 poses with the bonds half made, tried to climb from 18 of them to saddles, and drove the bonds from 10 other starts, and found 15 paths, repeats included. The choices were of these sorts: SiH₂Cl goes to the Si adatom and H to the Si rest atom; SiH₂Cl goes to the Si rest atom and H to the Si adatom. 3 of the lowest paths were then tried in DFT. The record gives one that runs downhill from the gas if there is one, and otherwise the lowest, preferring those without side reactions. Each saddle has a negative curvature in DFT, and was followed down on both sides. A lower path, or another reaction altogether, may exist. Any barrier between the gas and the path's start wasn't searched for in DFT.", "zero_point_terms": "They are harmonic, from the vibrations of 16 atoms at and around the reacting bonds, with all the others held. Each is for r²SCAN+rVV10's own states, and needn't suit a method whose value is between others. DFT's are from central differences of 0.03 Å, which soften the turning of an X–H, so that a free H₂'s or HF's reads up to about 200i cm⁻¹. "}, "known_errors": ["This sort of step missed our check against measurements. Against 3 measured activation energies of hydrides' and HCl's sticking on Si(001) and Ge(001), with zero-point terms added and the lowest of our mechanisms for each, r²SCAN+rVV10 was off by 0.33 eV on average (98% of their mean size), and too low in each. On the same structures the error was 0.26 eV (77%) in HSE06-D3(BJ), 0.21 eV (62%) in rev-vdW-DF2, 0.19 eV (57%) in RPBE. An apparent activation energy of sticking is only a rough measure of the saddle's energy from the gas. These checks, and any counts of repeated searches, are from calculations in our DFT code, another code. On our DFT code's structures for 81 cases, VASP's barriers and energies differed from that code's by a mean 0.016 eV in r²SCAN+rVV10 (1.4% of their mean size), by 0.009 eV or less in HSE06-D3(BJ) and RPBE (under 1%), and by 0.031 eV in rev-vdW-DF2 (3%). In the 38 quickest of 64 cases that were repeated whole, r²SCAN+rVV10's values differed by a median 0.013 eV (1%). But three of those searches ended with another path or site, and had values up to fourfold, or 1.5 eV, apart.", "In 94 random steps of this kind, a second search with two to four times the tries found a path more than 0.1 eV lower, or one with no barrier, in 6, where barriers averaged 1.0 eV. Six slower ones hadn't ended, and neither search can find a mechanism that wasn't among its routes.", "In our DFT code, a finer k-mesh moved barriers and reaction energies by under 0.01 eV on average (under 1%), and by 0.17 eV at most.", "Energies are electronic ones, extrapolated to no smearing, with no zero-point, thermal or entropy terms and no spin–orbit coupling. They hold for this slab and coverage, and the slab's size wasn't varied for this case."], "reacting_bonds": {"site_and_mechanism": "SiH₂Cl goes to the Si rest atom and H to the Si adatom", "bonds_to_form": ["Si112–Si3", "H114–Si110"], "bonds_to_break": ["Si112–H114"], "bonds_free_to_break_or_stay": ["Si110–Si4"]}, "outcome": "One saddle was found on the path.", "values": [{"quantity": "barrier", "definition": "The energy of the saddle less that of the adsorbed complex. The path itself starts 0.05 eV above the latter, and no barrier between those two was calculated.", "eV": {"r²SCAN+rVV10": 0.52, "HSE06-D3(BJ)": 0.52, "rev-vdW-DF2": 0.5, "RPBE": 0.66}, "agreement": "The slab's 3 methods with dispersion span 0.02 eV, or 4% of r²SCAN+rVV10's value.", "zero_point_term_to_add_eV": {"r²SCAN+rVV10": -0.04}}, {"quantity": "saddle's energy from the gas", "definition": "The energy of the saddle less that of the reactants apart. It's negative where the saddle lies below the gas's level.", "eV": {"r²SCAN+rVV10": 0.16, "HSE06-D3(BJ)": 0.04, "rev-vdW-DF2": 0.11, "RPBE": 0.82}, "agreement": "The slab's 3 methods with dispersion agree on the sign, and span 0.12 eV, or 75% of r²SCAN+rVV10's value. RPBE, without dispersion, has the same sign as r²SCAN+rVV10.", "zero_point_term_to_add_eV": {"r²SCAN+rVV10": -0.03}}, {"quantity": "reverse barrier", "definition": "The energy of the saddle less that of the path's end.", "eV": {"r²SCAN+rVV10": 2.16, "HSE06-D3(BJ)": 2.29, "rev-vdW-DF2": 1.94, "RPBE": 2.11}, "agreement": "The slab's 3 methods with dispersion span 0.35 eV, or 16% of r²SCAN+rVV10's value.", "zero_point_term_to_add_eV": {"r²SCAN+rVV10": -0.07}}, {"quantity": "largest rise", "definition": "Each method's own largest rise from one state to a later one, between the reactants and the products, among the states that it calculated. In r²SCAN+rVV10 it's from the adsorbed complex to the saddle.", "eV": {"r²SCAN+rVV10": 0.52, "HSE06-D3(BJ)": 0.52, "rev-vdW-DF2": 0.5, "RPBE": 0.82}, "agreement": "The slab's 3 methods with dispersion span 0.02 eV, or 4% of r²SCAN+rVV10's value.", "zero_point_term_to_add_eV": {"r²SCAN+rVV10": -0.04}}, {"quantity": "adsorption energy", "definition": "The energy of the adsorbed complex less that of the reactants apart. It's negative where the gas binds, before it reacts. Only places near the reacting sites were searched.", "eV": {"r²SCAN+rVV10": -0.36, "HSE06-D3(BJ)": -0.48, "rev-vdW-DF2": -0.4, "RPBE": 0.16}, "agreement": "The slab's 3 methods with dispersion agree on the sign, and span 0.12 eV, or 33% of r²SCAN+rVV10's value. RPBE, without dispersion, has the opposite sign to r²SCAN+rVV10.", "zero_point_term_to_add_eV": {"r²SCAN+rVV10": 0.01}}, {"quantity": "reaction energy", "definition": "The energy of the path's end less that of the reactants apart. It's negative where the step releases energy. The product is the minimum in which this path ends, and may not be the lowest.", "eV": {"r²SCAN+rVV10": -2.0, "HSE06-D3(BJ)": -2.25, "rev-vdW-DF2": -1.83, "RPBE": -1.29}, "agreement": "The slab's 3 methods with dispersion agree on the sign, and span 0.42 eV, or 21% of r²SCAN+rVV10's value. RPBE, without dispersion, has the same sign as r²SCAN+rVV10.", "zero_point_term_to_add_eV": {"r²SCAN+rVV10": 0.04}}], "rate_constants": {"about": "log₁₀ of rates in s⁻¹ over one saddle at one site, by harmonic transition-state theory. Each takes its method's energies, and r²SCAN+rVV10's quantum vibrations of the atoms that the zero-point terms cover, with those under 50 cm⁻¹ raised to that. The spread is that of the methods with dispersion. It isn't the whole error, since tunnelling, other paths, anharmonic motion and the other atoms' entropy are left out. None is given where a barrier is too low for the theory, or from a molecule that the method binds by under 3kT. They haven't been checked against measurements, and aren't rates of growth or etching.", "tables": [{"of": "From the gas over the saddle. It's for a free site and an ideal gas at 1 Torr, and holds while adsorbed molecules mostly desorb again. None is given where they would mostly fill the site.", "rates": [{"celsius": 400, "log10_per_second": {"r²SCAN+rVV10": 0.4, "HSE06-D3(BJ)": 1.3, "rev-vdW-DF2": 0.8, "RPBE": -4.6}, "spread_in_decades": 0.9}, {"celsius": 600, "log10_per_second": {"r²SCAN+rVV10": 0.8, "HSE06-D3(BJ)": 1.5, "rev-vdW-DF2": 1.1, "RPBE": -3.0}, "spread_in_decades": 0.7}, {"celsius": 800, "log10_per_second": {"r²SCAN+rVV10": 1.1, "HSE06-D3(BJ)": 1.6, "rev-vdW-DF2": 1.3, "RPBE": -2.0}, "spread_in_decades": 0.5}, {"celsius": 1000, "log10_per_second": {"r²SCAN+rVV10": 1.3, "HSE06-D3(BJ)": 1.8, "rev-vdW-DF2": 1.5, "RPBE": -1.3}, "spread_in_decades": 0.5}]}, {"of": "From the adsorbed complex over the saddle. The molecule can desorb instead, so this doesn't rank gases by how readily they react.", "rates": [{"celsius": 400, "log10_per_second": {"r²SCAN+rVV10": 7.6, "HSE06-D3(BJ)": 7.6, "rev-vdW-DF2": 7.7, "RPBE": null}, "spread_in_decades": 0.1}, {"celsius": 600, "log10_per_second": {"r²SCAN+rVV10": 8.4, "HSE06-D3(BJ)": 8.4, "rev-vdW-DF2": 8.5, "RPBE": null}, "spread_in_decades": 0.1}, {"celsius": 800, "log10_per_second": {"r²SCAN+rVV10": 8.9, "HSE06-D3(BJ)": 8.9, "rev-vdW-DF2": 9.0, "RPBE": null}, "spread_in_decades": 0.1}, {"celsius": 1000, "log10_per_second": {"r²SCAN+rVV10": 9.2, "HSE06-D3(BJ)": 9.2, "rev-vdW-DF2": 9.3, "RPBE": null}, "spread_in_decades": 0.1}]}, {"of": "Backwards from the path's end over the saddle.", "rates": [{"celsius": 400, "log10_per_second": {"r²SCAN+rVV10": -2.9, "HSE06-D3(BJ)": -3.9, "rev-vdW-DF2": -1.2, "RPBE": -2.5}, "spread_in_decades": 2.7}, {"celsius": 600, "log10_per_second": {"r²SCAN+rVV10": 0.8, "HSE06-D3(BJ)": 0.0, "rev-vdW-DF2": 2.0, "RPBE": 1.0}, "spread_in_decades": 2.0}, {"celsius": 800, "log10_per_second": {"r²SCAN+rVV10": 3.1, "HSE06-D3(BJ)": 2.4, "rev-vdW-DF2": 4.1, "RPBE": 3.3}, "spread_in_decades": 1.7}, {"celsius": 1000, "log10_per_second": {"r²SCAN+rVV10": 4.6, "HSE06-D3(BJ)": 4.1, "rev-vdW-DF2": 5.5, "RPBE": 4.8}, "spread_in_decades": 1.4}]}]}, "notes": ["HSE06-D3(BJ)'s exact exchange is on VASP's coarser grid (PRECFOCK = Fast). "], "states": {"about": "All of these are r²SCAN+rVV10's, unless a key names another method. An atom's number is its place in the cell, and a bonded neighbour is any atom within about 1.3 times the sum of the covalent radii, which at a saddle can be a mere contact. Energies count from the surface before the step, with any arriving gas far away. An imaginary wavenumber is from DFT's curvature along a direction that the optimiser's model gave, so its size is roughly a lower limit. Stiff vibrations are the harmonic ones above 1300 cm⁻¹, of the atoms around the reacting bonds alone. A slab's gap and edges are those of the whole thin slab at its k-points, surface states and underside included, so they aren't the material's own. Those points omit Γ, so they can overstate even the slab's gap, and serve only to compare states. Where a molecule has no bound empty level, its LUMO is a state of its box. The dipole is the whole cell's, and is positive where its positive end is on top. Bader's charges are left out where their basins were doubtful, and on a slab with covalent bonds between like atoms, where their signs can mislead. Hirshfeld's are on another scale, and are usually several times smaller. ", "in_order": [{"state": "the surface before the step", "is": "a minimum", "lengths_Å": {"Si110–Si4": 2.47}, "bonded_neighbours_Å": {"Si3": "Si17 2.35, Si15 2.35, Si14 2.35", "Si4": "Si16 2.39, Si13 2.40, Si18 2.40, Si110 2.47", "Si110": "Si16 2.40, Si2 2.47, Si4 2.47, Si6 2.47"}, "hirshfeld_charges_e": {"Si3": -0.12, "Si4": 0.02, "Si110": 0.06}, "gap_eV": {"r²SCAN+rVV10": 0.78, "HSE06-D3(BJ)": 1.11}, "band_edges_from_the_vacuum_eV": {"r²SCAN+rVV10": {"highest_filled": -5.12, "lowest_empty": -4.34}, "HSE06-D3(BJ)": {"highest_filled": -5.26, "lowest_empty": -4.16}}, "dipole_e_Å": -0.23}, {"state": "the arriving gas", "is": "a molecule of SiH₃Cl", "lengths_Å": {"Si112–H114": 1.48}, "stiff_vibrations_per_cm": [2243, 2255, 2257], "bonded_neighbours_Å": {"Si112": "H115 1.48, H114 1.48, H116 1.48, Cl113 2.05", "H114": "Si112 1.48"}, "hirshfeld_charges_e": {"Si112": 0.34, "H114": -0.07}, "homo_lumo_gap_eV": {"r²SCAN+rVV10": 7.32, "HSE06-D3(BJ)": 7.89}}, {"state": "the adsorbed complex", "is": "a minimum off the path, the lowest that was found with the gas whole, which may lie at another site", "energy_eV": -0.36, "lengths_Å": {"Si112–H114": 1.48, "Cl113–Si10": 3.64, "Cl113–Si2": 3.69}, "stiff_vibrations_per_cm": [2238, 2253, 2258], "bonded_neighbours_Å": {"Si2": "Si16 2.39, Si24 2.40, Si14 2.40, Si110 2.46", "Si10": "Si19 2.39, Si22 2.40, Si24 2.40, Si111 2.47", "Si112": "H114 1.48, H115 1.48, H116 1.48, Cl113 2.07", "Cl113": "Si112 2.07", "H114": "Si112 1.48"}, "hirshfeld_charges_e": {"Si2": 0.02, "Si10": 0.02, "Si112": 0.32, "Cl113": -0.08, "H114": -0.08}, "gap_eV": {"r²SCAN+rVV10": 0.78, "HSE06-D3(BJ)": 1.1}, "dipole_e_Å": -0.08}, {"state": "the path's start", "is": "a minimum", "energy_eV": -0.31, "lengths_Å": {"Si112–Si3": 3.4, "H114–Si110": 3.29, "Si112–H114": 1.48, "Si110–Si4": 2.47}}, {"state": "the saddle", "is": "a saddle", "energy_eV": 0.16, "lengths_Å": {"Si112–Si3": 2.46, "H114–Si110": 2.34, "Si112–H114": 1.57, "Si110–Si4": 2.59}, "angles_deg": {"H114–Si112–Si3": 82, "Si112–H114–Si110": 160, "Si4–Si110–H114": 171}, "stiff_vibrations_per_cm": [1548, 1935, 2171], "bonded_neighbours_Å": {"Si3": "Si17 2.33, Si15 2.35, Si14 2.35, Si112 2.46", "Si4": "Si16 2.37, Si13 2.40, Si18 2.41, Si110 2.59", "Si110": "Si2 2.42, Si6 2.44, Si16 2.44, Si4 2.59", "Si112": "H116 1.49, H115 1.52, H114 1.57, Cl113 2.18, Si3 2.46", "H114": "Si112 1.57"}, "hirshfeld_charges_e": {"Si3": -0.02, "Si4": 0.02, "Si110": 0.11, "Si112": 0.17, "H114": -0.12}, "gap_eV": {"r²SCAN+rVV10": 0.68, "HSE06-D3(BJ)": 1.01}, "dipole_e_Å": -0.56}, {"state": "the path's end", "is": "a minimum", "energy_eV": -2.0, "lengths_Å": {"Si112–Si3": 2.34, "H114–Si110": 1.5, "Si112–H114": 4.45, "Si110–Si4": 2.45}, "stiff_vibrations_per_cm": [2125, 2195, 2208], "bonded_neighbours_Å": {"Si3": "Si15 2.34, Si17 2.34, Si14 2.34, Si112 2.34", "Si4": "Si16 2.36, Si13 2.42, Si18 2.42, Si110 2.45", "Si110": "H114 1.50, Si2 2.45, Si6 2.45, Si4 2.45, Si16 2.68", "Si112": "H116 1.48, H115 1.48, Cl113 2.07, Si3 2.34", "H114": "Si110 1.50"}, "hirshfeld_charges_e": {"Si3": -0.02, "Si4": 0.0, "Si110": 0.1, "Si112": 0.23, "H114": -0.07}, "gap_eV": {"r²SCAN+rVV10": 0.69, "HSE06-D3(BJ)": 1.0}, "dipole_e_Å": -0.21}]}, "structures": {"about": "Positions in Å of the reacting groups and the atoms that hold them, with the vacuum along +z. The slab is periodic in its plane, so two bonded atoms may be printed a cell apart. The minima and saddles are r²SCAN+rVV10's.", "the path's start": "Si2 8.93 0.10 17.57; Si3 5.55 1.92 18.13; Si4 12.10 1.92 17.56; Si6 8.93 3.75 17.57; Si13 13.24 -0.12 17.05; Si14 6.59 0.12 17.03; Si15 3.46 1.92 17.04; Si16 9.99 1.93 16.44; Si17 6.59 3.73 17.04; Si18 13.24 3.97 17.05; Si110 9.99 1.92 18.85; Si112 6.63 0.79 21.14; Cl113 7.44 -0.08 22.83; H114 7.41 2.02 20.88; H115 6.79 -0.20 20.06; H116 5.21 1.08 21.43", "the saddle": "Si2 8.94 0.08 17.55; Si3 5.59 1.93 17.91; Si4 12.07 1.92 17.62; Si6 8.96 3.75 17.57; Si13 13.23 -0.11 17.07; Si14 6.63 0.05 16.95; Si15 3.41 1.91 17.06; Si16 10.01 1.91 16.46; Si17 6.64 3.80 17.00; Si18 13.23 3.95 17.08; Si110 9.82 1.89 18.89; Si112 6.26 1.11 20.14; Cl113 7.39 -0.70 20.57; H114 7.64 1.74 19.72; H115 5.01 0.26 20.04; H116 5.96 1.98 21.31", "the path's end": "Si2 9.01 0.18 17.64; Si3 5.55 1.92 17.74; Si4 11.99 1.92 17.64; Si6 9.01 3.66 17.64; Si13 13.20 -0.09 17.08; Si14 6.69 0.01 17.02; Si15 3.34 1.92 16.99; Si16 9.99 1.92 16.38; Si17 6.69 3.83 17.01; Si18 13.20 3.94 17.08; Si110 9.98 1.92 19.06; Si112 5.53 1.96 20.08; Cl113 6.48 0.28 20.83; H114 9.96 1.92 20.56; H115 4.15 1.96 20.62; H116 6.26 3.14 20.61"}, "run_times": ["relaxations with the learned potential PET-MAD and D3(BJ) (111 atoms): 51 s on 8 vCPUs (AMD EPYC).", "search for the step's paths with the learned potential PET-MAD and D3(BJ) (116 atoms): 3,304 s on 16 vCPUs (AMD EPYC).", "r²SCAN+rVV10 relaxation in VASP, with the learned potential PET-MAD choosing the steps, 4 runs (111 to 116 atoms): 1,669 to 3,026 s each on 32 vCPUs (AMD EPYC, Intel Xeon).", "r²SCAN+rVV10 single point in VASP, after a rough start in RPBE, 7 runs (111 to 116 atoms): 579 to 1,247 s each on 32 vCPUs (AMD EPYC).", "r²SCAN+rVV10 relaxation of a molecule in VASP, with the learned potential PET-MAD choosing the steps (5 atoms): 144 s on 8 vCPUs (Intel Xeon).", "r²SCAN+rVV10 single point of a molecule in VASP, after a rough start in RPBE (5 atoms): 101 s on 8 vCPUs (Intel Xeon).", "r²SCAN+rVV10 search for saddles and their ends in VASP, with the learned potential PET-MAD choosing the steps (116 atoms): 9,278 s on 32 vCPUs (Intel Xeon).", "rev-vdW-DF2 single point of a molecule in VASP, after a rough start in RPBE (5 atoms): 54 s on 8 vCPUs (AMD EPYC).", "RPBE single point of a molecule in VASP, after a rough start in RPBE (5 atoms): 26 s on 8 vCPUs (AMD EPYC).", "HSE06-D3(BJ) single point of a molecule in VASP, after a rough start in RPBE (5 atoms): 37 s on 8 vCPUs (AMD EPYC).", "rev-vdW-DF2 single point in VASP, after a rough start in RPBE, 4 runs (111 to 116 atoms): 453 to 610 s each on 32 vCPUs (AMD EPYC).", "RPBE single point in VASP, after a rough start in RPBE, 4 runs (111 to 116 atoms): 174 to 314 s each on 32 vCPUs (AMD EPYC, Intel Xeon).", "HSE06-D3(BJ) single point in VASP, after a rough start in RPBE, 4 runs (111 to 116 atoms): 2,121 to 2,671 s each on 32 vCPUs (AMD EPYC, Intel Xeon).", "r²SCAN+rVV10 force constants by finite differences in VASP, 4 runs (111 to 116 atoms): 9,154 to 32,640 s each on 32 vCPUs (AMD EPYC, Intel Xeon).", "r²SCAN+rVV10 force constants by finite differences in VASP (5 atoms): 1,099 s on 8 vCPUs (Intel Xeon)."]}